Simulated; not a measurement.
{"formula": "C6Br2F4", "space_group": "P2_1/c", "property": "spin–orbit splittings at the band edges", "method": {"name": "r²SCAN with spin–orbit coupling", "program": "dft", "known_error": "In our tests on 11 semiconductors with no atom heavier than tellurium, r²SCAN's split-off energies were typically 5% under the measured ones (in Carrier and Wei, arXiv:cond-mat/0403409), while its gaps are usually too narrow, and its spin splittings have had only one test against measurement (Sakano et al., arXiv:1205.3005)."}, "notes": ["The bands, and so the gap, were made self-consistent with spin–orbit coupling, with no atom moved.", "The crystal has an inversion, which with time reversal keeps every level twofold, so no band's spins are split.", "Coordinates of k are in the reciprocal axes of the conventional cell.", "The remaining notes are on the crystal's structure and ground state.", "In a crystal of molecules, the gap in r²SCAN+rVV10 was typically 35 to 45% narrower than by G₀W₀ in our tests."], "values": {"r²SCAN_gap_without_the_coupling_eV": 3.42, "r²SCAN_gap_with_the_coupling_eV": 3.42, "valence_top_at": "near k = (0.25, 0, 0.04)", "conduction_bottom_at": "Γ", "valence_spin_splitting_meV": 0, "valence_spin_splitting_coefficient_α_eV_Å": 0, "conduction_spin_splitting_meV": 0, "conduction_spin_splitting_coefficient_α_eV_Å": 0}, "structure": {"cell": {"a": 6.028, "b": 24.15, "c": 5.006, "beta": 94.79}, "sites": [["C", "4e", 0.0173, 0.1794, 0.1779], ["C", "4e", 0.0623, 0.1071, 0.8586], ["C", "4e", 0.1378, 0.5834, 0.582], ["C", "4e", 0.1394, 0.1551, 0.9869], ["C", "4e", 0.1844, 0.657, 0.2613], ["C", "4e", 0.2592, 0.6089, 0.3922], ["Br", "4e", 0.2462, 0.5201, 0.7633], ["Br", "4e", 0.3523, 0.692, 0.0126], ["F", "4e", 0.0966, 0.2248, 0.3012], ["F", "4e", 0.1823, 0.085, 0.6748], ["F", "4e", 0.3288, 0.1782, 0.9246], ["F", "4e", 0.4532, 0.5872, 0.3379]], "relaxed_in": "r²SCAN+rVV10", "starting_structure": "a measured one from the Crystallography Open Database"}, "ground_state": {"method": "r²SCAN+rVV10", "program": "dft", "energy_above_hull_meV_per_atom": 286, "magnetic_order": "none"}, "notes_on_the_results": {"notes": ["Without the coupling, neither edge is a threefold level that lies clear of the other bands, so no split-off energy is given."]}, "run_times": {"this_property": ["r²SCAN single point, 2 runs (48 atoms): 5 s (18 k-points) and 10 s (56 k-points) on 16 vCPUs (AMD EPYC).", "r²SCAN single point with band energies, 2 runs (48 atoms, 18 k-points): 7 s (bands at 20 k-points) and 53 s (bands at 68 k-points) on 16 vCPUs.", "r²SCAN+SOC single point with band energies (48 atoms, 18 k-points, with a search for the band edges over many further k-points): 54 s on 16 vCPUs (Intel Xeon).", "Together these used 34 vCPU-minutes."]}}